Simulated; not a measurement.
{"material": "Pt₃Si on 3C-SiC(110)", "family": "contacts to silicon carbide", "design": {"semiconductor": "3C-SiC", "face": "(110)", "contact": "Pt3Si"}, "name": "Pt₃Si on 3C-SiC(110)", "semiconductor": "3C-SiC", "semiconductor_face": "(110)", "contact": "Pt3Si", "contact_structure": "cementite type", "contact_space_group": "Pnma", "spin": "none, so any magnetic order is left out", "terminating_element": null, "segregated_element": null, "method": "Periodic cells of alternating semiconductor and contact, each with two interfaces and its own orientation of the contact, which takes the strain. The learned potential PET-MAD chose each cell's endings and arrangement. Our DFT code then relaxed all but the semiconductor's middle in r²SCAN (PAW, 480 eV). A barrier joins r²SCAN's Fermi level to the bulk's HSE06 band edges through the electrostatic potential in that middle, with spin–orbit coupling in the valence edge. It and the interface energy are means of the cell's two interfaces. The interface energy is against the bulk semiconductor and the strained contact, whose strain energy is the learned potential's, at the chemical potentials given, which are in the middle of any range that is left free, and against the pure element for any added atoms. That with no reservoir has each cell at the potentials that favour it least, of those that the two crystals allow. A relaxation has settled once its forces are under 0.12 eV/Å and the next step promises under 0.03 eV, or once they are under 0.35 eV/Å and two steps have gained under 0.03 eV.", "check_against_measurements": {"summary": "This method failed its comparison with measurements on such contacts. Against 8 published barriers of cleanly laid or reacted contacts on bare 6H-SiC, it was 0.39 eV off (root mean square), and 0.18 eV too high on average. Seven more, on oxygen-covered 3C-SiC, were 0.71 eV too low. Over all 15, the difference between two contacts was 0.51 eV off, which is worse than the 0.41 eV of predicting none, and had the right sign in only 12 of 23 pairs that differ by 0.2 eV or more. Most compounds, and interface energies, are unchecked. The calculated gaps are 0.11 to 0.14 eV under the measured ones in Hara's thesis (Kyoto University). So these values are this method's, and aren't known to be a real contact's.", "properties": {}}, "notes": ["every interface is clean and at 0 K; the search lets the outer 3 to 4 Å of each crystal mix, which for a reactive metal can take up most or all of the contact, as that may be only 11 Å thick", "the search is short and can miss the lowest arrangement, and the barriers have no image lowering or band bending", "the k-mesh is shifted to leave out the zone's centre, so states at a band's very edge aren't sampled; a negative barrier means that the Fermi level lies in the band, and its size is rough", "VASP supplied the band edges' small steps from the k-mesh to the true extrema, and the spin–orbit shift"], "electron_barrier_eV": 0.56, "hole_barrier_eV": 1.67, "hse06_band_gap_eV": 2.22, "interface_energy_J_per_m2": 0.65, "interface_energy_with_no_reservoir_J_per_m2": 1.02, "values_are": "means over the cells", "cells_without_a_result": 0, "barrier_standard_error_eV": 0.19, "barrier_standard_error_is": "from the 0.27 eV by which such a contact's cells usually scatter", "chemical_potentials_against_the_elements_eV": {"Si": -0.36, "C": -0.36, "Pt": -0.59}, "cells": [{"contact_face": "(001)", "contact_strains_percent": [-0.4, -5.8], "area_angstrom2": 40.2, "formula": "C41Pt27Si55", "electron_barrier_eV": 0.55, "hole_barrier_eV": 1.67, "interface_energy_J_per_m2": 0.37, "k_mesh": [6, 4, 1], "largest_force_eV_per_angstrom": 0.082, "relaxation_settled": true, "thickest_mixed_layer_angstrom": 0.0, "contact_atoms": 37, "contact_atoms_over_3.6_angstrom_from_the_semiconductors": 24, "structure_from_the_learned_potential": {"lattice_angstrom": [[3.079, 4.354, 0.0], [-6.157, 4.354, 0.0], [-1.048, -1.793, 36.798]], "species": ["Pt", "Si", "Si", "Pt", "Si", "Pt", "Pt", "Pt", "Pt", "Pt", "Pt", "Si", "Si", "Si", "Si", "Si", "C", "C", "Si", "C", "C", "C", "Si", "Si", "C", "Si", "Si", "C", "Si", "C", "Si", "C", "Si", "C", "Si", "C", "Si", "C", "Si", "C", "Si", "C", "Si", "C", "Si", "C", "Si", "C", "Si", "C", "Si", "C", "Si", "C", "Si", "C", "Si", "C", "Si", "C", "Si", "C", "Si", "C", "Si", "C", "Si", "C", "Si", "C", "Si", "C", "Si", "C", "Si", "Si", "Si", "C", "C", "C", "C", "Si", "C", "C", "Si", "Si", "C", "Si", "C", "Si", "Si", "C", "C", "C", "Si", "Si", "Si", "Pt", "Si", "Si", "Pt", "Pt", "Pt", "Pt", "Pt", "Pt", "Si", "Si", "Pt", "Pt", "Pt", "Pt", "Pt", "Pt", "Si", "Si", "Pt", "Pt", "Pt", "Pt", "Pt", "Pt", "Si"], "cartesian_positions_angstrom": [[-0.62, 5.044, -14.51], [-2.204, 2.435, -14.12], [0.832, 3.503, -13.657], [-0.165, 1.456, -13.095], [-2.469, 5.644, -13.18], [-4.014, 3.871, -13.054], [-3.512, 7.534, -12.253], [-1.466, 3.643, -11.953], [-1.62, 6.074, -10.692], [-4.543, 5.536, -10.655], [-1.41, 1.186, -10.633], [-3.217, 3.644, -10.289], [-0.115, 4.254, -10.089], [-2.966, 8.25, -10.068], [1.528, 2.158, -8.513], [-1.532, 2.148, -8.483], [-0.022, 3.276, -8.479], [-3.043, 3.249, -8.433], [-1.528, 6.56, -8.398], [-3.093, 7.585, -8.356], [-4.628, 5.437, -6.95], [-1.54, 1.081, -6.93], [-3.074, 4.367, -6.946], [0.005, 4.35, -6.932], [-1.529, 5.426, -6.918], [-0.008, 0.008, -6.898], [-1.536, 6.534, -5.379], [-3.08, 3.273, -5.4], [-4.617, 6.528, -5.393], [-3.078, 7.616, -5.377], [-1.543, 2.18, -5.389], [0.002, 3.261, -5.396], [-3.079, 4.354, -3.848], [-1.539, 5.442, -3.848], [-6.157, 4.354, -3.848], [-4.618, 5.442, -3.848], [0.0, 4.354, -3.848], [-1.539, 1.088, -3.848], [-1.539, 6.531, -2.309], [-3.079, 3.265, -2.309], [-4.618, 6.531, -2.309], [-3.079, 7.619, -2.309], [-1.539, 2.177, -2.309], [0.0, 3.265, -2.309], [-3.079, 4.354, -0.77], [-1.539, 5.442, -0.77], [-6.157, 4.354, -0.77], [-4.618, 5.442, -0.77], [0.0, 4.354, -0.77], [-1.539, 1.088, -0.77], [-1.539, 6.531, 0.77], [-3.079, 3.265, 0.77], [-4.618, 6.531, 0.77], [-3.079, 7.619, 0.77], [-1.539, 2.177, 0.77], [0.0, 3.265, 0.77], [-3.079, 4.354, 2.309], [-1.539, 5.442, 2.309], [-6.157, 4.354, 2.309], [-4.618, 5.442, 2.309], [0.0, 4.354, 2.309], [-1.539, 1.088, 2.309], [-1.539, 6.531, 3.848], [-3.079, 3.265, 3.848], [-4.618, 6.531, 3.848], [-3.079, 7.619, 3.848], [-1.539, 2.177, 3.848], [0.0, 3.265, 3.848], [-3.079, 4.354, 5.389], [-1.538, 5.442, 5.397], [-6.157, 4.352, 5.384], [-4.619, 5.441, 5.388], [0.0, 4.352, 5.391], [-1.539, 1.087, 5.388], [-1.54, 2.176, 6.925], [-1.537, 6.53, 6.939], [1.539, 2.172, 6.925], [-3.079, 7.613, 6.921], [-3.077, 3.267, 6.935], [-0.0, 3.263, 6.937], [-1.542, 1.088, 8.463], [-0.006, -0.005, 8.451], [-4.621, 5.432, 8.464], [-1.534, 5.441, 8.495], [-3.075, 4.358, 8.474], [0.002, 4.353, 8.48], [-3.093, 7.607, 9.972], [-1.544, 6.545, 10.037], [-3.066, 3.266, 10.01], [-1.541, 2.166, 10.005], [-4.614, 6.514, 10.0], [-0.0, 3.237, 10.016], [-1.51, 1.032, 11.485], [-4.657, 5.416, 11.515], [-3.076, 8.661, 11.525], [-3.189, 4.26, 11.594], [0.088, 4.256, 11.581], [-1.537, 5.71, 12.215], [-1.613, 1.808, 13.158], [-4.604, 6.243, 13.203], [-2.854, 7.662, 13.609], [-3.185, 3.338, 13.736], [-0.084, 3.424, 13.777], [-1.741, 5.563, 14.941], [1.884, 5.074, 15.15], [-4.52, 5.218, 15.342], [-2.645, 7.601, 16.126], [-0.08, 4.923, 16.459], [-1.677, 3.12, 16.385], [1.321, 3.055, 17.1], [-2.504, 5.596, 17.511], [-0.33, 1.0, 17.873], [-4.077, 3.456, 17.905], [-0.007, 5.228, 18.828], [-1.742, 2.782, 18.756], [-4.521, 5.416, 19.21], [-3.219, 7.432, 19.488], [-2.408, 4.589, 20.09], [0.174, 2.782, 20.138], [-0.962, 6.713, 21.118], [1.628, 4.976, 21.085], [-4.59, 5.196, 21.73], [-3.287, 7.218, 21.827]]}, "structure_relaxed_in_r2scan": {"lattice_angstrom": [[3.079, 4.354, 0.0], [-6.157, 4.354, 0.0], [-1.041, -1.794, 36.806]], "species": ["Pt", "Si", "Si", "Pt", "Si", "Pt", "Pt", "Pt", "Pt", "Pt", "Pt", "Si", "Si", "Si", "Si", "Si", "C", "C", "Si", "C", "C", "C", "Si", "Si", "C", "Si", "Si", "C", "Si", "C", "Si", "C", "Si", "C", "Si", "C", "Si", "C", "Si", "C", "Si", "C", "Si", "C", "Si", "C", "Si", "C", "Si", "C", "Si", "C", "Si", "C", "Si", "C", "Si", "C", "Si", "C", "Si", "C", "Si", "C", "Si", "C", "Si", "C", "Si", "C", "Si", "C", "Si", "C", "Si", "Si", "Si", "C", "C", "C", "C", "Si", "C", "C", "Si", "Si", "C", "Si", "C", "Si", "Si", "C", "C", "C", "Si", "Si", "Si", "Pt", "Si", "Si", "Pt", "Pt", "Pt", "Pt", "Pt", "Pt", "Si", "Si", "Pt", "Pt", "Pt", "Pt", "Pt", "Pt", "Si", "Si", "Pt", "Pt", "Pt", "Pt", "Pt", "Pt", "Si"], "cartesian_positions_angstrom": [[-0.611, 5.06, -14.528], [-2.224, 2.452, -14.081], [0.848, 3.517, -13.703], [-0.129, 1.489, -13.078], [-2.44, 5.677, -13.213], [-4.042, 3.968, -13.032], [-3.532, 7.53, -12.267], [-1.51, 3.642, -11.931], [-1.599, 6.103, -10.726], [-4.528, 5.55, -10.652], [-1.416, 1.188, -10.629], [-3.25, 3.644, -10.268], [-0.128, 4.272, -10.076], [-2.965, 8.247, -10.073], [1.53, 2.158, -8.5], [-1.537, 2.15, -8.469], [-0.024, 3.268, -8.477], [-3.045, 3.241, -8.425], [-1.527, 6.546, -8.412], [-3.093, 7.578, -8.359], [-4.628, 5.433, -6.944], [-1.539, 1.077, -6.925], [-3.07, 4.363, -6.941], [0.003, 4.346, -6.926], [-1.529, 5.427, -6.916], [-0.008, 0.003, -6.898], [-1.536, 6.535, -5.385], [-3.079, 3.271, -5.392], [-4.616, 6.528, -5.396], [-3.078, 7.615, -5.373], [-1.542, 2.18, -5.393], [0.002, 3.259, -5.389], [-3.079, 4.354, -3.848], [-1.539, 5.442, -3.848], [-6.157, 4.354, -3.848], [-4.618, 5.442, -3.848], [0.0, 4.354, -3.848], [-1.539, 1.088, -3.848], [-1.539, 6.531, -2.309], [-3.079, 3.265, -2.309], [-4.618, 6.531, -2.309], [-3.079, 7.619, -2.309], [-1.539, 2.177, -2.309], [0.0, 3.265, -2.309], [-3.079, 4.354, -0.77], [-1.539, 5.442, -0.77], [-6.157, 4.354, -0.77], [-4.618, 5.442, -0.77], [0.0, 4.354, -0.77], [-1.539, 1.088, -0.77], [-1.539, 6.531, 0.77], [-3.079, 3.265, 0.77], [-4.618, 6.531, 0.77], [-3.079, 7.619, 0.77], [-1.539, 2.177, 0.77], [0.0, 3.265, 0.77], [-3.079, 4.354, 2.309], [-1.539, 5.442, 2.309], [-6.157, 4.354, 2.309], [-4.618, 5.442, 2.309], [0.0, 4.354, 2.309], [-1.539, 1.088, 2.309], [-1.539, 6.531, 3.848], [-3.079, 3.265, 3.848], [-4.618, 6.531, 3.848], [-3.079, 7.619, 3.848], [-1.539, 2.177, 3.848], [0.0, 3.265, 3.848], [-3.08, 4.354, 5.389], [-1.54, 5.442, 5.392], [-6.159, 4.352, 5.385], [-4.62, 5.441, 5.386], [-0.001, 4.353, 5.392], [-1.541, 1.088, 5.387], [-1.544, 2.176, 6.926], [-1.54, 6.532, 6.934], [1.536, 2.173, 6.927], [-3.083, 7.614, 6.921], [-3.08, 3.267, 6.931], [-0.004, 3.263, 6.936], [-1.548, 1.087, 8.46], [-0.013, -0.002, 8.454], [-4.626, 5.431, 8.461], [-1.537, 5.442, 8.481], [-3.076, 4.361, 8.469], [-0.004, 4.352, 8.48], [-3.104, 7.608, 9.972], [-1.548, 6.554, 10.009], [-3.066, 3.266, 10.001], [-1.545, 2.164, 10.001], [-4.622, 6.51, 10.0], [-0.007, 3.24, 10.021], [-1.521, 1.038, 11.49], [-4.654, 5.401, 11.511], [-3.084, 8.656, 11.534], [-3.183, 4.254, 11.591], [0.072, 4.271, 11.579], [-1.55, 5.744, 12.178], [-1.607, 1.848, 13.154], [-4.605, 6.212, 13.216], [-2.868, 7.66, 13.647], [-3.208, 3.347, 13.737], [-0.045, 3.434, 13.765], [-1.764, 5.501, 14.914], [1.875, 5.105, 15.151], [-4.513, 5.208, 15.38], [-2.635, 7.606, 16.133], [-0.086, 4.903, 16.415], [-1.651, 3.102, 16.435], [1.351, 3.115, 17.128], [-2.515, 5.615, 17.49], [-0.265, 1.018, 17.887], [-4.056, 3.45, 17.914], [-0.021, 5.246, 18.801], [-1.718, 2.749, 18.776], [-4.47, 5.435, 19.191], [-3.21, 7.438, 19.498], [-2.384, 4.571, 20.075], [0.196, 2.809, 20.138], [-0.963, 6.694, 21.129], [1.607, 4.98, 21.089], [-4.573, 5.212, 21.676], [-3.294, 7.219, 21.844]]}}, {"contact_face": "(100)", "contact_strains_percent": [-0.4, -3.8], "area_angstrom2": 40.2, "formula": "C36Pt22Si49", "electron_barrier_eV": 0.56, "hole_barrier_eV": 1.66, "interface_energy_J_per_m2": 0.92, "rough_electron_barriers_at_the_semiconductors_upper_and_lower_faces_from_the_field_in_its_middle_eV": [0.67, 0.45], "k_mesh": [6, 4, 1], "largest_force_eV_per_angstrom": 0.047, "relaxation_settled": true, "thickest_mixed_layer_angstrom": 1.1, "contact_atoms": 30, "contact_atoms_over_3.6_angstrom_from_the_semiconductors": 14, "structure_from_the_learned_potential": {"lattice_angstrom": [[3.079, 4.354, 0.0], [-6.157, 4.354, 0.0], [0.971, 1.448, 32.203]], "species": ["Pt", "Pt", "Si", "Pt", "Pt", "Si", "Pt", "Pt", "Pt", "Si", "Si", "Pt", "Si", "Si", "Si", "C", "C", "Si", "C", "Si", "C", "C", "Si", "C", "C", "Si", "Si", "C", "Si", "Si", "C", "Si", "C", "Si", "C", "Si", "C", "Si", "C", "Si", "C", "Si", "C", "Si", "C", "Si", "C", "Si", "C", "Si", "C", "Si", "C", "Si", "C", "Si", "C", "Si", "C", "Si", "C", "Si", "C", "Si", "C", "Si", "C", "Si", "C", "Si", "C", "Si", "C", "Si", "C", "Si", "C", "C", "Si", "C", "C", "Si", "Si", "C", "Si", "Si", "Si", "Pt", "Pt", "Si", "Pt", "Pt", "Si", "Si", "Pt", "Pt", "Pt", "Pt", "Si", "Pt", "Pt", "Si", "Pt", "Pt", "Pt", "Pt", "Si"], "cartesian_positions_angstrom": [[-2.239, 4.762, -15.553], [1.355, 3.094, -14.675], [-0.432, 0.696, -14.542], [0.256, 5.586, -14.212], [-4.36, 4.878, -13.583], [-1.844, 4.927, -13.277], [-3.378, 7.864, -12.262], [-0.03, 3.502, -12.231], [-2.778, 3.138, -12.066], [-4.812, 6.082, -11.661], [-1.652, 6.491, -11.519], [-1.496, 1.37, -10.678], [-0.129, 4.33, -10.057], [-3.053, 4.281, -10.016], [-2.989, 8.595, -10.014], [-4.576, 5.356, -9.972], [-1.613, 5.457, -9.936], [-1.536, 2.208, -8.502], [0.017, 3.284, -8.492], [-4.62, 6.511, -8.486], [-3.087, 7.588, -8.456], [-3.092, 3.253, -8.439], [-1.544, 6.52, -8.423], [-1.533, 1.096, -6.96], [-4.623, 5.441, -6.934], [0.008, 4.362, -6.936], [-0.003, 0.002, -6.932], [-1.539, 5.431, -6.906], [-3.083, 4.351, -6.915], [-1.54, 6.53, -5.377], [-3.079, 3.26, -5.384], [-4.618, 6.529, -5.389], [-3.081, 7.62, -5.394], [-1.536, 2.178, -5.396], [0.005, 3.268, -5.399], [-3.079, 4.354, -3.848], [-1.539, 5.442, -3.848], [-6.157, 4.354, -3.848], [-4.618, 5.442, -3.848], [0.0, 4.354, -3.848], [-1.539, 1.088, -3.848], [-1.539, 6.531, -2.309], [-3.079, 3.265, -2.309], [-4.618, 6.531, -2.309], [-3.079, 7.619, -2.309], [-1.539, 2.177, -2.309], [0.0, 3.265, -2.309], [-3.079, 4.354, -0.77], [-1.539, 5.442, -0.77], [-6.157, 4.354, -0.77], [-4.618, 5.442, -0.77], [0.0, 4.354, -0.77], [-1.539, 1.088, -0.77], [-1.539, 6.531, 0.77], [-3.079, 3.265, 0.77], [-4.618, 6.531, 0.77], [-3.079, 7.619, 0.77], [-1.539, 2.177, 0.77], [0.0, 3.265, 0.77], [-3.079, 4.354, 2.309], [-1.539, 5.442, 2.309], [-6.157, 4.354, 2.309], [-4.618, 5.442, 2.309], [0.0, 4.354, 2.309], [-1.539, 1.088, 2.309], [-1.539, 6.531, 3.848], [-3.079, 3.265, 3.848], [-4.618, 6.531, 3.848], [-3.079, 7.619, 3.848], [-1.539, 2.177, 3.848], [0.0, 3.265, 3.848], [-3.077, 4.369, 5.374], [-1.536, 5.446, 5.412], [-6.152, 4.354, 5.387], [-4.615, 5.448, 5.416], [-0.002, 4.344, 5.4], [-1.539, 1.062, 5.354], [-0.021, 3.229, 6.932], [-1.543, 2.131, 6.872], [-3.054, 3.249, 6.841], [-3.083, 7.642, 6.926], [-4.605, 6.528, 6.991], [-1.541, 6.558, 6.965], [1.499, 5.378, 8.377], [0.08, 4.18, 8.562], [2.992, 4.277, 8.538], [-3.031, 4.02, 8.525], [-4.506, 5.62, 9.179], [-1.535, 5.758, 9.255], [-2.024, 2.29, 9.677], [0.08, 3.05, 10.666], [-3.208, 7.619, 10.626], [-1.765, 4.935, 11.612], [-0.716, 0.825, 11.892], [-4.214, 4.872, 12.004], [-2.4, 2.579, 11.965], [0.142, 4.503, 13.124], [-3.6, 7.574, 13.356], [-1.208, 7.291, 13.46], [0.18, 1.87, 13.811], [-2.334, 5.239, 14.044], [1.902, 4.75, 15.164], [-4.821, 4.208, 15.433], [-2.358, 2.502, 14.855], [-3.92, 6.672, 15.927], [-0.128, 3.801, 16.043], [-2.663, 4.336, 16.522]]}, "structure_relaxed_in_r2scan": {"lattice_angstrom": [[3.079, 4.354, 0.0], [-6.157, 4.354, 0.0], [0.85, 1.479, 32.256]], "species": ["Pt", "Pt", "Si", "Pt", "Pt", "Si", "Pt", "Pt", "Pt", "Si", "Si", "Pt", "Si", "Si", "Si", "C", "C", "Si", "C", "Si", "C", "C", "Si", "C", "C", "Si", "Si", "C", "Si", "Si", "C", "Si", "C", "Si", "C", "Si", "C", "Si", "C", "Si", "C", "Si", "C", "Si", "C", "Si", "C", "Si", "C", "Si", "C", "Si", "C", "Si", "C", "Si", "C", "Si", "C", "Si", "C", "Si", "C", "Si", "C", "Si", "C", "Si", "C", "Si", "C", "Si", "C", "Si", "C", "Si", "C", "C", "Si", "C", "C", "Si", "Si", "C", "Si", "Si", "Si", "Pt", "Pt", "Si", "Pt", "Pt", "Si", "Si", "Pt", "Pt", "Pt", "Pt", "Si", "Pt", "Pt", "Si", "Pt", "Pt", "Pt", "Pt", "Si"], "cartesian_positions_angstrom": [[-2.172, 4.716, -15.559], [1.415, 3.058, -14.697], [-0.377, 0.631, -14.626], [0.29, 5.523, -14.331], [-4.342, 4.878, -13.614], [-1.769, 4.963, -13.282], [-3.322, 7.88, -12.274], [0.032, 3.531, -12.244], [-2.769, 3.179, -12.059], [-4.781, 6.077, -11.702], [-1.622, 6.478, -11.498], [-1.521, 1.399, -10.64], [-0.136, 4.315, -10.065], [-3.069, 4.278, -10.003], [-3.0, 8.617, -10.021], [-4.583, 5.374, -9.987], [-1.62, 5.44, -9.923], [-1.547, 2.209, -8.477], [0.01, 3.28, -8.489], [-4.624, 6.515, -8.49], [-3.092, 7.595, -8.464], [-3.107, 3.249, -8.425], [-1.555, 6.514, -8.418], [-1.54, 1.094, -6.948], [-4.629, 5.444, -6.933], [0.002, 4.36, -6.934], [-0.01, 0.004, -6.936], [-1.548, 5.427, -6.899], [-3.093, 4.352, -6.911], [-1.543, 6.529, -5.377], [-3.085, 3.262, -5.379], [-4.622, 6.531, -5.391], [-3.082, 7.62, -5.394], [-1.541, 2.18, -5.394], [-0.0, 3.267, -5.395], [-3.079, 4.354, -3.848], [-1.539, 5.442, -3.848], [-6.157, 4.354, -3.848], [-4.618, 5.442, -3.848], [0.0, 4.354, -3.848], [-1.539, 1.088, -3.848], [-1.539, 6.531, -2.309], [-3.079, 3.265, -2.309], [-4.618, 6.531, -2.309], [-3.079, 7.619, -2.309], [-1.539, 2.177, -2.309], [0.0, 3.265, -2.309], [-3.079, 4.354, -0.77], [-1.539, 5.442, -0.77], [-6.157, 4.354, -0.77], [-4.618, 5.442, -0.77], [0.0, 4.354, -0.77], [-1.539, 1.088, -0.77], [-1.539, 6.531, 0.77], [-3.079, 3.265, 0.77], [-4.618, 6.531, 0.77], [-3.079, 7.619, 0.77], [-1.539, 2.177, 0.77], [0.0, 3.265, 0.77], [-3.079, 4.354, 2.309], [-1.539, 5.442, 2.309], [-6.157, 4.354, 2.309], [-4.618, 5.442, 2.309], [0.0, 4.354, 2.309], [-1.539, 1.088, 2.309], [-1.539, 6.531, 3.848], [-3.079, 3.265, 3.848], [-4.618, 6.531, 3.848], [-3.079, 7.619, 3.848], [-1.539, 2.177, 3.848], [0.0, 3.265, 3.848], [-3.073, 4.368, 5.373], [-1.535, 5.45, 5.41], [-6.15, 4.352, 5.39], [-4.614, 5.447, 5.412], [-0.004, 4.349, 5.393], [-1.536, 1.066, 5.352], [-0.018, 3.241, 6.924], [-1.538, 2.137, 6.866], [-3.049, 3.259, 6.847], [-3.074, 7.638, 6.937], [-4.605, 6.533, 6.976], [-1.53, 6.559, 6.967], [1.515, 5.389, 8.375], [0.082, 4.21, 8.537], [3.009, 4.278, 8.557], [-3.006, 4.055, 8.518], [-4.511, 5.66, 9.179], [-1.526, 5.76, 9.267], [-1.971, 2.316, 9.671], [0.108, 3.118, 10.616], [-3.189, 7.616, 10.661], [-1.822, 4.864, 11.62], [-0.842, 0.732, 11.965], [-4.224, 4.819, 12.032], [-2.443, 2.505, 11.928], [0.074, 4.415, 13.13], [-3.664, 7.486, 13.367], [-1.243, 7.248, 13.454], [0.118, 1.822, 13.802], [-2.353, 5.229, 14.095], [1.865, 4.725, 15.176], [-4.887, 4.169, 15.422], [-2.408, 2.479, 14.854], [-3.968, 6.628, 15.934], [-0.17, 3.781, 16.04], [-2.731, 4.329, 16.502]]}}], "notes_on_the_results": {"notes": ["the search could add or remove atoms at the chemical potentials given, as if from a reservoir, and the interface energy includes what that gained; had the two crystals been their only source, with pure elements left over, the same cells would give 1.02 J/m², or less if those elements reacted in turn"]}, "run_times": ["structure search with the learned potential PET-MAD, 2 runs (107 to 123 atoms): 506 to 717 s each on 16 vCPUs (AMD EPYC, Intel Xeon).", "r²SCAN relaxation in our DFT code, 2 runs (107 to 123 atoms): 93 to 318 s each on 16 vCPUs (AMD EPYC, Intel Xeon).", "r²SCAN single point in our DFT code (123 atoms): 571 s on 16 vCPUs (Intel Xeon).", "r²SCAN single point in our DFT code (107 atoms): 100 s on 16 vCPUs (Intel Xeon)."]}